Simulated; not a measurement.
{"formula": "(NO2)SbF6", "space_group": "Cmmm", "property": "Bader charges", "method": {"name": "r²SCAN+rVV10, with Bader's analysis of the density", "program": "our DFT code", "known_error": "In our tests on over 100 crystals, our DFT code's and VASP's mean charges of an element differed by 0.01 e in the median, and by about 0.3 e at most, in perchlorates, where our DFT code's match a calculation with all the electrons."}, "notes": ["A Bader charge is not an oxidation state: in a salt it's usually smaller, and in an alloy it also counts how the atoms share the space.", "Our own script averages the atoms' charges, and gives any maximum of the density on a bond between two like atoms of a non-metal or metalloid to those atoms.", "The values leave out spin–orbit coupling.", "The remaining notes are on the crystal's structure and ground state.", "In a crystal of molecules, the gap in r²SCAN+rVV10 was typically 35 to 45% narrower than by G₀W₀ in our tests."], "structure": {"cell": {"a": 6.795, "b": 6.857, "c": 5.547}, "sites": [["Sb", "2a", 0, 0, 0], ["N", "2c", 0.5, 0, 0.5], ["O", "4j", 0, 0.3375, 0.5], ["F", "4i", 0, 0.2749, 0], ["F", "8o", 0.1938, 0, 0.2462]], "relaxed_in": "r²SCAN+rVV10", "starting_structure": "a calculated one from the Materials Project"}, "values": {"mean_charges_e": {"Sb": 3.41, "N": 1.07, "O": -0.08, "F": -0.72}, "mean_basin_volumes_Å3": {"Sb": 8.1, "N": 6.1, "O": 12.8, "F": 14.9}}, "ground_state": {"method": "r²SCAN+rVV10", "program": "our DFT code", "energy_above_hull_meV_per_atom": 0, "magnetic_order": "none"}, "run_times": {"this_property": ["Our DFT code, r²SCAN+rVV10 single point with Bader charges (10 atoms, 288 k-points): 17 s on 4 vCPUs (AMD EPYC)."]}}